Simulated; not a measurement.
{"formula": "PbBiO(AsO4)", "space_group": "C2/m", "property": "orbital make-up of the electronic states", "method": {"name": "r²SCAN, with Löwdin's projections of the states", "program": "our DFT code", "known_error": "In our tests on 61 crystals, our DFT code and VASP agreed within 0.05 eV on a centre and 1 point on a share nine times in ten, but another choice of orbitals often changes a share by 10 to 60% of itself, and typically moves a centre by 0.1 eV, or by 0.3 for an early metal's d and 0.7 for a metal's p."}, "notes": ["Our DFT code projects the states on free atoms' orbitals, made orthogonal by Löwdin's method, and our own script averages over energy, so counts and shares are approximate.", "A shell's centre is the mean energy of the middle 80% of its filled states, over all its element's atoms, and its marks are the means around their 10% and 90% points. Its count includes its share of the bonds, so a formally empty shell has one too.", "What a shell has below the lowest energy that is counted, as in the 2s bands of N, O and F, is left out, so its count can be short.", "Energies are from the valence-band top, and states are counted down to −12 eV, or −17 for Pb 6s, Bi 6s and As 4s. A shell may have gaps between its marks, so its centre is a mean and needn't be a level. Weight in a distant band can pull a mark far out, and the centre too.", "The shares of the highest filled and the lowest empty state are means over any states that are degenerate with them. Those within 0.3 eV can differ, since a flatter band nearby can outweigh that state.", "The rest of the states lies in shells that aren't named, such as most elements' outer s, or in no orbital, as between the atoms.", "These states are calculated without spin–orbit coupling, which would split Bi 6p and Pb 6p.", "The remaining notes are on the crystal's structure and ground state.", "A real form can lie above another if it is made at high pressure or temperature. DFT can also misrank two forms, as r²SCAN puts rutile above anatase, and hcp Co above bcc.", "With spin–orbit coupling a gap in r²SCAN is usually too narrow, so it needn't be nearer the real one than the gap without."], "structure": {"cell": {"a": 13.301, "b": 5.531, "c": 7.086, "beta": 112.44}, "sites": [["Pb", "4i", 0.1618, 0, 0.1241], ["Bi", "4i", 0.486, 0, 0.746], ["As", "4i", 0.1623, 0, 0.6509], ["O", "4g", 0, 0.2651, 0], ["O", "4i", 0.0863, 0, 0.3991], ["O", "4i", 0.2972, 0, 0.697], ["O", "8j", 0.1401, 0.247, 0.7729]], "relaxed_in": "r²SCAN", "starting_structure": "a calculated one from the Materials Project"}, "values": {"filled_shells": {"Pb 6s": {"electrons_per_atom": 1.9, "centre_eV": -5.02, "lower_mark_eV": -7.2, "upper_mark_eV": -0.3}, "Pb 6p": {"electrons_per_atom": 0.9, "centre_eV": -3.02, "lower_mark_eV": -5.3, "upper_mark_eV": -1.4}, "Bi 6s": {"electrons_per_atom": 1.7, "centre_eV": -8.3, "lower_mark_eV": -10.4, "upper_mark_eV": -1.4}, "Bi 6p": {"electrons_per_atom": 1.3, "centre_eV": -3.71, "lower_mark_eV": -6.6, "upper_mark_eV": -1.3}, "As 4s": {"electrons_per_atom": 0.5, "centre_eV": -8.48, "lower_mark_eV": -9.8, "upper_mark_eV": -6.9}, "As 4p": {"electrons_per_atom": 1.2, "centre_eV": -4.85, "lower_mark_eV": -5.9, "upper_mark_eV": -3.0}, "O 2p": {"electrons_per_atom": 5.0, "centre_eV": -2.58, "lower_mark_eV": -6.1, "upper_mark_eV": -0.8}}, "shares_within_0.3_eV_of_the_valence_band_top_percent": {"O 2p": 72, "Pb 6s": 22, "Bi 6s": 2, "Pb 6p": 2, "Bi 6p": 1, "the rest": 2}, "shares_within_0.3_eV_of_the_conduction_band_bottom_percent": {"Bi 6p": 45, "Pb 6p": 15, "O 2p": 12, "As 4s": 9, "As 4p": 1, "Pb 6s": 1, "the rest": 17}, "shares_of_the_highest_filled_state_percent": {"O 2p": 75, "Pb 6s": 19, "Bi 6s": 3, "Pb 6p": 1, "Bi 6p": 1, "the rest": 1}, "shares_of_the_lowest_empty_state_percent": {"Bi 6p": 47, "Pb 6p": 15, "O 2p": 9, "As 4s": 9, "As 4p": 1, "the rest": 18}}, "ground_state": {"method": "r²SCAN", "program": "our DFT code", "energy_above_hull_meV_per_atom": 14, "magnetic_order": "none"}, "notes_on_the_results": {"notes": ["The remaining notes are on the crystal's structure and ground state.", "The crystal lies 14 meV per atom above another structure of this formula, one from OQMD in space group P-1.", "Without spin–orbit coupling, a wide gap in r²SCAN of an oxide of Bi is typically within about 10% of the measured edge of absorption."]}, "run_times": {"this_property": ["Our DFT code, r²SCAN single point with density of states (16 atoms, 100 k-points, 1,089-point k-mesh for the density of states): 38 s on 16 vCPUs (AMD EPYC)."]}}